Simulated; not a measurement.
{"formula": "LaCoPdGe2", "space_group": "I-4m2", "property": "magnetic ground state among collinear orders", "method": {"name": "r²SCAN", "program": "dft", "known_error": "On metals of V to Ni other than oxides and halides in our tests, it told rightly whether a magnet has a net moment or is an antiferromagnet in 82 of 96, made strong magnets' net moments 14% too large on average, and gave moments to 13 of 22 that have no magnetic order. Its competing phases and elements may have used any of our builds. Put on one zero, their energies agreed within 0.13 meV per atom in nine of ten, but about one magnetic run in fifty ended in another state."}, "notes": ["The moments are spins alone, and a site's is that within a sphere whose radius is about 0.4 of its atom's shortest bond.", "Plain r²SCAN's moments in the antiferromagnetic metals that we tested were about right where the measured ones are large, but 1 to 2 μB too high where those are about 2 μB or less. Plain r²SCAN also gives moments, small or large, to many metals that have no magnetic order."], "caution": "Some of these results are doubtful; see the notes after them.", "values": {"magnetic_order": "antiferromagnetic", "kind_of_order_is_decided_in_this_method": true, "net_moment_μB_per_formula_unit": 0.0, "site_moments_μB": {"Co": [1.68, -1.68]}, "list_of_orders": [{"order": "the ground state's order (spins opposed in all of the Co–Co pairs at 4.28 Å and half at 5.91 Å)", "energy_meV_per_magnetic_atom": -16.2}, {"order": "parallel spins", "energy_meV_per_magnetic_atom": 0}, {"order": "spins opposed in none of the Co–Co pairs at 4.28 Å and all at 5.91 Å", "energy_meV_per_magnetic_atom": 15.5}, {"order": "spins opposed in half of the Co–Co pairs at 4.28 Å and half at 5.91 Å", "energy_meV_per_magnetic_atom": 73}]}, "structure": {"cell": {"a": 4.263, "c": 10.25}, "sites": [["La", "2a", 0, 0, 0], ["Co", "2c", 0, 0.5, 0.25], ["Pd", "2d", 0, 0.5, 0.75], ["Ge", "4e", 0, 0, 0.3722]], "relaxed_in": "r²SCAN", "starting_structure": "a calculated one from the Alexandria database"}, "ground_state": {"method": "r²SCAN", "program": "dft", "energy_above_hull_meV_per_atom": 0}, "notes_on_the_results": {"notes": ["By their coarse meshes of k-points, the list's energies can be several meV off.", "Spins are opposed in all of the Co–Co pairs at 4.26 Å and in half at 5.95 Å. The spins form alternating (110) layers, 3.0 Å apart.", "This is the lowest state found from five collinear starts. The list's distances and energies, per Co, are from rougher runs with fewer k-points, on the structure relaxed from parallel spins. With the two compared states relaxed and with the full k-points, this state lies 13.7 meV per Co below parallel spins. The list leaves out the state without moments, which lies at +497."]}}